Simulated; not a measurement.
{"formula": "EuNi9Si2", "space_group": "I4_1/amd", "property": "Mössbauer parameters", "of": {"nucleus": "151Eu"}, "method": {"name": "r²SCAN", "program": "dft", "known_error": "In our tests its isomer shifts missed 26 measured ones by 1.3 mm/s on average, of a range of 14."}, "notes": ["The parameters are for atoms at rest. Velocities are for the γ ray of 21.54 keV. The coupling is eQVzz, for the ground level's tabulated quadrupole moment Q of +903 mb (Stone, IAEA, INDC(NDS)-0833, 2021).", "The isomer shift is against EuF₃, from the density at the nucleus by a straight line that is fitted to the measured shifts of 26 sites. It spreads the shifts of Eu(II) about half as widely again as they are measured. For Eu(III) it has held only in oxides and a fluoride. Beside Cl and Br, r²SCAN left that ion partly divalent, and its shift 4 mm/s too low. We haven't compared this nucleus's calculated couplings with measured ones.", "Spin–orbit coupling is left out, which can move the gradients at and beside Eu. In our tests it moved some heavy elements' by next to nothing, and Bi's in Bi₂Se₃ by over half.", "The gradients are those of the magnetic state, whose order, uneven filling of the orbitals or slight distortion can give a site a gradient or an asymmetry that the structure's symmetry forbids.", "In a metal, Eu that is really trivalent or of intermediate valence can come out too nearly divalent, with a shift that is several mm/s too low.", "The remaining notes are on the crystal's structure and ground state.", "r²SCAN puts Eu's filled 4f levels too high, which narrows the gap of a compound of divalent Eu or closes it, and its volume can be 5% too small. It also binds trivalent Eu too weakly, by about 0.6 eV for each Eu atom beyond its usual error, in our test against measurement.", "r²SCAN can choose the wrong magnetic order in a metal."], "caution": "The crystal's structure or ground state is in some doubt; see the notes after the results.", "values": {"sites": {"Eu": {"isomer_shift_mm_per_s": -3.4, "quadrupole_coupling_mm_per_s": 2.49, "Vzz_1e21_V_per_m2": 1.98, "asymmetry": 0, "Vzz_axis": "along c (towards a neighbouring Ni)"}}}, "structure": {"origin_choice": 2, "cell": {"a": 9.721, "c": 6.156}, "sites": [["Eu", "4a", 0, 0.75, 0.125], ["Ni", "4b", 0, 0.25, 0.375], ["Ni", "32i", 0.1248, 0.0465, 0.1883], ["Si", "8d", 0, 0, 0.5]], "relaxed_in": "r²SCAN", "starting_structure": "a calculated one from the Materials Project"}, "ground_state": {"method": "r²SCAN", "program": "dft", "energy_above_hull_meV_per_atom": 0, "magnetic_order": "ferromagnetic", "kind_of_order_is_decided_in_this_method": false}, "notes_on_the_results": {"notes": ["No hyperfine field is given, since in our tests at Eu and Gd its contact part was 3 to 8 times the whole measured field.", "The remaining notes are on the crystal's structure and ground state.", "The magnetic order is undecided, since the lowest states are too close to rank with confidence."]}, "run_times": {"this_property": ["r²SCAN single point with electric field gradients (24 atoms, 768 k-points, spin-polarised): 15 min on 32 vCPUs (Intel Xeon).", "r²SCAN single point with electric field gradients (24 atoms, 320 k-points, spin-polarised): 3.5 min on 16 vCPUs (Intel Xeon).", "Together these used 9.0 vCPU-hours."]}}